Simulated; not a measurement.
{"formula": "PuZrB4", "space_group": "P6/mmm", "property": "relaxed structure and formation energy", "method": {"name": "r²SCAN", "program": "dft", "known_error": "On compounds of Pa to Cm in our tests, with or without rVV10, it missed over 50 measured formation enthalpies by 0.07 to 0.08 eV per atom and 147 volumes by 2.2% on average."}, "notes": ["A learned potential took the relaxation's first steps, and DFT finished it. No distortion of lower symmetry was looked for, except any that an order of spins or orbitals brings, so the crystal may be unstable against one.", "The values with spin–orbit coupling rest on a further run, with no atom moved and the spins started along c. All the others leave it out. With Pa to Cm we haven't tested the coupling's effect on the formation energy against measurement, and it can differ much between functionals and between programs.", "The hull is built from a list of measured and predicted phases of these elements, in the same method. Most of those were relaxed by a learned potential and then loosely by DFT, which in a few left the potential's cell as it was.", "In our tests the cohesive energies of 22 transition metals missed by 0.4 eV per atom on average, and a compound carries its elements' errors in proportion.", "In our tests the cohesive energies of Th to Cm missed by up to 1 eV per atom.", "The density takes Pu's mass number as 244.", "The states at the Fermi level are averaged over about 0.1 eV.", "Our list of phases has no other structure of this formula, so none was compared.", "A partly filled 5f shell has several states in r²SCAN, and a calculation can end in one that is up to 0.1 eV per atom above the lowest, with another gap and another ranking of the magnetic orders. In our tests, r²SCAN's volumes for metals with moments on plutonium ran from 6% too small to 10% too large.", "The moments on plutonium are the spins alone, without the orbital moment, which opposes the spin and is usually as large or larger. The real moments on plutonium, and their order, may be quite different, and in many such metals they vanish. With five 5f electrons plutonium's real moment is about 1 μB at most, and with six it is zero, so a larger spin here doesn't mean a larger real moment.", "Plutonium has no stable isotope, so this crystal is radioactive.", "DFT can miss strong correlation in the 5f bands of plutonium, so the real states at the Fermi level may be quite different.", "r²SCAN can give a metal moments that are too large, or that the real one lacks, and can choose the wrong order."], "values": {"formation_energy_eV_per_atom": -0.787, "energy_above_hull_meV_per_atom": 0, "cohesive_energy_eV_per_atom": 6.4, "band_gap_eV": 0.0, "states_at_fermi_level_per_eV_per_atom": 0.3, "unenhanced_sommerfeld_coefficient_mJ_per_K2_per_mol_of_atoms": 0.71, "density_g_per_cm3": 9.45, "volume_Å3_per_atom": 11.09, "magnetic_order": "antiferromagnetic", "kind_of_order_is_decided_in_this_method": true, "net_moment_μB_per_formula_unit": 0.0, "formation_energy_with_spin_orbit_eV_per_atom": -0.807, "band_gap_with_spin_orbit_eV": 0.0, "states_at_fermi_level_with_spin_orbit_per_eV_per_atom": 0.32, "dimensions_of_bonding": 3, "is_polar": false, "nearest_neighbours_Å": {"B–B": 1.83, "Zr–B": 2.54, "Pu–B": 2.75}, "neighbours": {"Pu": "12 B at 2.75 Å and 6 Pu at 3.17 Å", "Zr": "12 B at 2.54 Å and 6 Zr at 3.17 Å", "B": "3 B at 1.83 Å, 3 Zr at 2.54 Å and 3 Pu at 2.75 Å"}, "shortest_distances_of_other_pairs_Å": {"Pu–Zr": 3.81}, "lowest_mixture_of_other_formulas": [{"formula": "ZrB2", "space_group": "P6/mmm", "share_of_atoms": 0.5, "formation_energy_eV_per_atom": -1.063, "structure_is_from": "the Materials Project"}, {"formula": "PuB4", "space_group": "P4/mbm", "share_of_atoms": 0.417, "formation_energy_eV_per_atom": -0.605, "structure_is_from": "the Materials Project"}, {"formula": "Pu", "space_group": "C2/m", "share_of_atoms": 0.083, "formation_energy_eV_per_atom": -0.025, "lies_below_the_elements_reference": true, "structure_is_from": "the Materials Project"}], "energy_above_that_mixture_meV_per_atom": -2}, "structure": {"cell": {"a": 3.174, "c": 7.627}, "sites": [["Pu", "1a", 0, 0, 0], ["Zr", "1b", 0, 0, 0.5], ["B", "4h", "1/3", "2/3", 0.2691]], "relaxed_in": "r²SCAN", "before_relaxation": {"source": "a guess, made by putting other elements into another crystal's structure, and relaxing or resizing it with learned potentials", "space_group": "P6/mmm", "cell": {"a": 3.172, "c": 7.576}, "sites": [["Pu", "1a", 0, 0, 0], ["Zr", "1b", 0, 0, 0.5], ["B", "4h", "1/3", "2/3", 0.2692]]}}, "notes_on_the_results": {"notes": ["The formation energy is relative to distorted δ-Pu (not its usual form, antiferromagnetic in r²SCAN, unlike the real metal), ω-Zr (lower in r²SCAN than its usual form) and α-rhombohedral B.", "The relaxed crystal is itself among the listed phases, one built by analogy with a form of ErZrB₄."]}, "run_times": {"relaxation_and_ground_state": ["The learned potential PET-OMat, first guess at the structure, which DFT may not use (6 atoms): 8 s on 4 vCPUs (AMD EPYC).", "r²SCAN single point, 7 runs (spin-polarised): from 8 s (6 atoms, 192 k-points) to 17 s (6 atoms, 1,792 k-points) on 4 vCPUs, summing to 81 s.", "r²SCAN single point, 8 runs (spin-polarised): from 14 s (12 atoms, 360 k-points, light settings) to 41 s (24 atoms, 180 k-points, light settings) on 16 vCPUs (Intel Xeon), summing to 4.1 min.", "r²SCAN relaxation (6 atoms, 720 k-points, spin-polarised, 8 steps): 72 s on 4 vCPUs (Intel Xeon).", "r²SCAN relaxation, 3 runs (12 atoms, spin-polarised): from 42 s (320 k-points, 6 steps) to 83 s (320 k-points, 7 steps) on 16 vCPUs (Intel Xeon), summing to 3.0 min.", "r²SCAN single point with band energies (12 atoms, 768 k-points, bands at 286 k-points, spin-polarised): 51 s on 16 vCPUs (Intel Xeon).", "r²SCAN single point with density of states (12 atoms, 200 k-points, 1,600-point k-mesh for the density of states, spin-polarised): 26 s on 16 vCPUs (Intel Xeon).", "r²SCAN+SOC single point with density of states (12 atoms, 200 k-points, 1,600-point k-mesh for the density of states): 3.5 min on 16 vCPUs (Intel Xeon).", "Together these used 3.4 vCPU-hours."]}}